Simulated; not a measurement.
{"formula": "C15H9BrN2O", "space_group": "P-1", "property": "orbital make-up of the electronic states", "method": {"name": "r²SCAN+rVV10, with Löwdin's projections of the states", "program": "our DFT code", "known_error": "In our tests on 61 crystals, our DFT code and VASP agreed within 0.05 eV on a centre and 1 point on a share nine times in ten, but another choice of orbitals often changes a share by 10 to 60% of itself, and typically moves a centre by 0.1 eV, or by 0.3 for an early metal's d and 0.7 for a metal's p."}, "notes": ["Our DFT code projects the states on free atoms' orbitals, made orthogonal by Löwdin's method, and our own script averages over energy, so counts and shares are approximate.", "A shell's centre is the mean energy of the middle 80% of its filled states, over all its element's atoms, and its marks are the means around their 10% and 90% points. Its count includes its share of the bonds, so a formally empty shell has one too.", "What a shell has below the lowest energy that is counted, as in the 2s bands of N, O and F, is left out, so its count can be short.", "Energies are from the valence-band top, and states are counted down to −12 eV. A shell may have gaps between its marks, so its centre is a mean and needn't be a level. Weight in a distant band can pull a mark far out, and the centre too.", "The shares of the highest filled and the lowest empty state are means over any states that are degenerate with them. Those within 0.3 eV can differ, since a flatter band nearby can outweigh that state.", "The rest of the states lies in shells that aren't named, such as most elements' outer s, or in no orbital, as between the atoms.", "These states are calculated without spin–orbit coupling, which would split Br 4p.", "The remaining notes are on the crystal's structure and ground state.", "In a crystal of molecules, the gap in r²SCAN+rVV10 was typically 35 to 45% narrower than by G₀W₀ in our tests."], "structure": {"cell": {"a": 6.022, "b": 8.205, "c": 12.515, "alpha": 87.7, "beta": 79.16, "gamma": 86.48}, "sites": [["C", "2i", 0.0169, 0.0672, 0.3002], ["C", "2i", 0.0287, 0.9323, 0.1297], ["C", "2i", 0.0541, 0.2263, 0.4621], ["C", "2i", 0.0853, 0.4712, 0.1853], ["C", "2i", 0.1037, 0.3917, 0.6216], ["C", "2i", 0.1323, 0.0192, 0.1973], ["C", "2i", 0.1376, 0.1575, 0.3659], ["C", "2i", 0.1432, 0.5496, 0.7722], ["C", "2i", 0.1945, 0.1065, 0.8343], ["C", "2i", 0.2055, 0.5603, 0.2446], ["C", "2i", 0.207, 0.3083, 0.5178], ["C", "2i", 0.208, 0.9763, 0.6652], ["C", "2i", 0.241, 0.4805, 0.6734], ["C", "2i", 0.2723, 0.6389, 0.8321], ["C", "2i", 0.3133, 0.0641, 0.7316], ["H", "2i", 0.1226, 0.7748, 0.4993], ["H", "2i", 0.1198, 0.8959, 0.0504], ["H", "2i", 0.1666, 0.4188, 0.1088], ["H", "2i", 0.3053, 0.0532, 0.1694], ["H", "2i", 0.3015, 0.9409, 0.586], ["H", "2i", 0.3162, 0.1714, 0.3328], ["H", "2i", 0.3823, 0.58, 0.2134], ["H", "2i", 0.4161, 0.4942, 0.6357], ["H", "2i", 0.4853, 0.1005, 0.7042], ["O", "2i", 0.4126, 0.3089, 0.4854], ["N", "2i", 0.1155, 0.6279, 0.339], ["N", "2i", 0.3756, 0.7079, 0.8831], ["Br", "2i", 0.3451, 0.2111, 0.9303]], "relaxed_in": "r²SCAN+rVV10", "starting_structure": "a measured one from the Crystallography Open Database"}, "values": {"filled_shells": {"C 2p": {"electrons_per_atom": 2.7, "centre_eV": -4.82, "lower_mark_eV": -9.2, "upper_mark_eV": -1.1}, "H 1s": {"electrons_per_atom": 0.7, "centre_eV": -5.77, "lower_mark_eV": -9.7, "upper_mark_eV": -3.1}, "O 2p": {"electrons_per_atom": 4.6, "centre_eV": -2.99, "lower_mark_eV": -6.3, "upper_mark_eV": -0.3}, "N 2p": {"electrons_per_atom": 3.5, "centre_eV": -3.45, "lower_mark_eV": -7.4, "upper_mark_eV": -1.1}, "Br 4p": {"electrons_per_atom": 5.0, "centre_eV": -2.34, "lower_mark_eV": -5.6, "upper_mark_eV": -0.9}}, "shares_within_0.3_eV_of_the_valence_band_top_percent": {"C 2p": 58, "O 2p": 23, "Br 4p": 11, "N 2p": 5, "the rest": 3}, "shares_within_0.3_eV_of_the_conduction_band_bottom_percent": {"C 2p": 71, "O 2p": 15, "N 2p": 9, "Br 4p": 1, "the rest": 3}, "shares_of_the_highest_filled_state_percent": {"C 2p": 73, "Br 4p": 16, "O 2p": 7, "N 2p": 3, "the rest": 1}, "shares_of_the_lowest_empty_state_percent": {"C 2p": 74, "O 2p": 15, "N 2p": 5, "Br 4p": 1, "H 1s": 1, "the rest": 3}}, "ground_state": {"method": "r²SCAN+rVV10", "program": "our DFT code", "energy_above_hull_meV_per_atom": 331, "magnetic_order": "none"}, "run_times": {"this_property": ["Our DFT code, r²SCAN+rVV10 single point with density of states (56 atoms, 45 k-points, 350-point k-mesh for the density of states): 1.8 min on 16 vCPUs (AMD EPYC)."]}}